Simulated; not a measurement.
{"step": "Ni(acac)* + O* → Ni* + CH3C(O)2CHC(CH3)O*", "abbreviations": {"acac": "acetylacetonate, C5H7O2"}, "face": "Ni(111)", "about": "Part of a network of reactions for the thermal atomic layer deposition of Ni on itself. The slab was cut from the crystal at rev-vdW-DF2's lattice (a = 3.497 Å), and is 6.1 Å thick, with its lowest 50% of atoms held. It's a magnet in rev-vdW-DF2, with up to 0.7 μB on an atom, and the learned potentials that proposed its structures take no spin. In rev-vdW-DF2's tests of this slab with Cl, CO and an adatom, a finer k-mesh than the energies' moved an energy of adsorption by up to 0.01 eV (0.8%), a wider cell (where the site was the same) by 0.007 eV (0.4%), and more held layers by 0.01 eV (0.6%), where the percentages are of those energies' mean size. r²SCAN+rVV10 makes the clean slab a stronger magnet than rev-vdW-DF2 does (0.81 μB an atom against 0.65), and can stand apart on it: counted from CH₄ and H₂, it puts a C atom 0.48 eV higher, against at most 0.13 on the pure metals without spin.", "method": "Plane-wave PAW DFT in our DFT code. rev-vdW-DF2 made the structures and vibrations, from starts that learned potentials proposed, and r²SCAN+rVV10, optB88-vdW and RPBE are single points on those structures. optB88-vdW is close kin to rev-vdW-DF2, so their agreement shows little, and RPBE has no dispersion, so it binds large fragments too weakly. A star marks what is adsorbed. Each fragment is alone in its cell on a clean face, where a film that grows is crowded and rough. Energies are electronic, with no zero-point energy unless they say so. The slab is Ni64, with its lowest 32 atoms held, in a cell of 0.85 nm² by 22.5 Å, with a dipole correction. Its k-mesh is 2×2 shifted for structures and 3×3 shifted for energies, which are extrapolated from a Gaussian smearing of 0.2 eV. Each energy had a search for lower electronic states. rev-vdW-DF2's also tested for a magnet, and the other methods have spin only where it found one. Wavenumbers are with the slab held still, so by the reduced mass the stretch of a bond to one of its atoms is too low, by up to about half where that atom is much the lighter. Reactants and products are each at their lowest found, and apart, from runs that aren't among those timed here. Atoms count as bonded within 1.22 times the sum of their covalent radii plus 0.1 Å, and hollows of different stacking aren't told apart.", "search": "The learned potential PET-MAD began 32 scans, and refined the lowest, which it also tried at 24 other places. Another learned potential climbed from 32 copies of the lowest tops. DFT tried 2 of the lowest paths, and a lower one may exist. Moves between sites and conformers are taken to be faster than the step. One calculator jumped between all these structures, which is the likely cause of any warning on its trajectory's energy.", "known_errors": ["Against 15 barriers of small molecules on Ru, Rh, Ir and NiAl, derived from measurements (three are those of functionals that match molecular beams, one of them RPBE), the mean absolute error was 0.41 eV (46% of the mean size) in rev-vdW-DF2, 0.50 (55%) in r²SCAN+rVV10, 0.35 (39%) in optB88-vdW and 0.16 (18%) in RPBE. On average rev-vdW-DF2 put the 7 from the gas 0.56 eV (77%) too low, the 5 splittings on the surface 0.29 eV (31%) too low and the 3 recombinations 0.28 eV (22%) too high. In rev-vdW-DF2, 29 differences between them of over 0.2 eV (0.87 on average) were 58% off, and 86% had the right sign. So rev-vdW-DF2 missed our pass mark (0.2 eV and 25%, with differences under 50% off and 85% right in sign). RPBE met it. Trends between faces are barely tested. No measured case had a halogen, a precursor or a large ligand, or was on Mo or a silicide.", "In all 26 whole reactions that were checked against tabulated enthalpies (of metal halides, carbonyls and RuO₄), all four methods put the way from the gaseous precursor to the film too far uphill, by a mean 1.6 to 1.9 eV a molecule (47% to 57% of the mean size). Their spread doesn't show this error, and how it's shared among the steps is unknown.", "A random 162 steps were searched again on PET-MAD alone, about three times as hard and from another seed. In rev-vdW-DF2 its top was over 0.1 eV lower (about 14% of a typical barrier) in 24, and that much higher in 11. Only 10 of the lower ones were converged saddles that lead to the products, and those were at most 0.5 eV lower.", "As a test of the program alone, VASP made r²SCAN+rVV10 single points on the same structures for 1099 steps of smaller fragments without spin. Its barriers differed from our DFT code's by a mean 0.004 eV (0.6% of their mean size), and by at most 0.03."], "outcome": "On the lowest proposed path DFT couldn't converge this step's saddle, so the barrier is only an estimate, which may be too high or too low. The top is no stationary point: DFT relaxed it with its reacting coordinates held where PET-MAD's path was highest, and with springs on any other bond within the adsorbate that was about to part. ", "reaction_energy_eV": {"rev-vdW-DF2": 1.4, "r²SCAN+rVV10": 1.1, "optB88-vdW": 1.52, "RPBE": 2.31, "range": "1.21 eV, 76% of their mean size (0.42 eV without RPBE)", "signs": "agree"}, "in_rev-vdW-DF2": {"apart": {"Ni(acac)*": "Ni to 3 Ni; O to 1 Ni", "O*": "O to 3 Ni", "Ni*": "Ni to 3 Ni", "CH3C(O)2CHC(CH3)O*": "C to 1 Ni (×3); O to 2 Ni (×3)"}, "at_the_top": {"bonds_to_the_slab_Å": {"Ni1–Ni(s)": [2.29, 2.29, 2.3], "C6–Ni(s)": [2.09], "O7–Ni(s)": [1.92], "C8–Ni(s)": [2.08], "O15–Ni(s)": [1.92], "O16–Ni(s)": [1.9, 1.92, 2.19]}, "own_bonds_Å": {"C2–C6": 1.51, "C6–O7": 1.32, "C6–C8": 1.47, "C8–C10": 1.53, "C10–C11": 1.52, "C10–O15": 1.32, "C10–O16": 1.67}, "bader_charge_e": -1.4, "bader_charges_e": {"Ni1": 0.1, "C2": 0.01, "C6": 0.62, "O7": -1.06, "C8": -0.17, "C10": 0.91, "C11": 0.04, "O15": -1.08, "O16": -0.9}, "work_function_eV": {"clean": 5.33, "with_it": 4.36}, "d_band_centre_of_the_bonded_atoms_when_clean_eV": -1.46, "moment_of_the_cell_μB": {"clean": 41.45, "with_it": 42.6}, "largest_move_of_a_slab_atom_Å": 0.19, "wavenumbers_cm-1": "320i 73 92 101 104 125 145 185 207 211 221 222 241 279 303 358 386 449 476 491 539 595 638 797 858 919 950 973 977 1005 1114 1141 1215 1278 1334 1336 1338 1406 1412 1422 1424 2910 2949 2973 2998 3014 3020 3039", "structure_Å": "Ni1 0.00 0.00 1.77; C2 4.89 2.77 2.96; H3 4.36 3.68 2.65; H4 4.66 2.59 4.02; H5 5.97 2.93 2.85; C6 4.40 1.58 2.16; O7 3.10 1.51 2.00; C8 5.32 0.45 1.97; H9 6.31 0.67 2.40; C10 4.86 -0.98 2.28; C11 5.14 -1.42 3.70; H12 4.53 -0.83 4.40; H13 4.87 -2.48 3.80; H14 6.20 -1.29 3.95; O15 3.64 -1.27 1.85; O16 5.90 -1.94 1.39; Ni(s) -0.01 1.47 0.00; Ni(s) 1.20 -0.72 -0.04; Ni(s) -1.24 -0.70 -0.02; Ni(s) 4.99 1.43 0.16; Ni(s) 2.48 1.44 0.19; Ni(s) 3.60 -0.76 0.00; Ni(s) 4.94 -2.90 0.04; Ni(s) 7.41 -2.83 0.09; Ni(s) 6.22 -0.67 0.01"}}, "run_times": ["a search for a fragment's poses with the learned potential PET-MAD (79 atoms): 587 s on 16 vCPUs (AMD EPYC).", "a search for a step's saddles with the learned potential PET-MAD (80 atoms): 2,385 s on 16 vCPUs (Intel Xeon).", "rev-vdW-DF2 search for a saddle and its ends in our DFT code, with the learned potential PET-MAD choosing the steps (80 atoms): 4,960 s on 16 vCPUs (AMD EPYC).", "rev-vdW-DF2 relaxation of a slab in our DFT code (64 atoms): 78 s on 16 vCPUs (AMD EPYC).", "rev-vdW-DF2 single point on a slab in our DFT code, with a search for lower electronic states, 3 runs (64 to 80 atoms): 141 to 168 s each on 16 vCPUs (AMD EPYC, Intel Xeon).", "r²SCAN+rVV10 single point on a slab in our DFT code, with a search for lower electronic states, 2 runs (64 to 80 atoms): 525 to 550 s each on 16 vCPUs (AMD EPYC, Intel Xeon).", "optB88-vdW single point on a slab in our DFT code, with a search for lower electronic states, 2 runs (64 to 80 atoms): 158 to 608 s each on 16 vCPUs (AMD EPYC, Intel Xeon).", "RPBE single point on a slab in our DFT code, with a search for lower electronic states, 2 runs (64 to 80 atoms): 168 to 316 s each on 16 vCPUs (AMD EPYC, Intel Xeon).", "searches for saddles and their ends with a learned potential, and not DFT (80 atoms): 11 s on one shared H100.", "rev-vdW-DF2 force constants of an adsorbate by finite differences in our DFT code, 3 runs (80 atoms): 725 to 1,367 s each on 16 vCPUs (AMD EPYC, Intel Xeon)."]}